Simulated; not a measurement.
{"series": "Exchange of hydroxide, oxide or water for C₅H₉NO₂, to give M(IV) with 1 × L-prolinate, at a net charge of 0", "what_changes": "the element M", "about": "These values are gathered from the members' own records, and the series may have further members that aren't given here. A pair of members is compared in the methods that have both. The methods disagree on it if two put it in opposite orders, each by more than any stated margin, and it's otherwise too close to tell if one is within that margin. Signs are counted likewise. A percentage is null where the mean size is within the margin. Agreement between methods doesn't show that they're right.", "quantities": [{"quantity": "log₁₀ K of exchange, with 12 outer waters", "methods_and_checks": ["Single points in def2-TZVPD and SMD water, with any CCSD(T) in a local approximation (DLPNO) and near its basis limit, on B3LYP-D4's structures and vibrations of the lowest forms that a learned potential proposed, at 25 °C. Any CCSD(T) has ωB97M-V's outer waters. All methods share their arrangements, which scatter by about 6 kJ/mol a solute, so small differences between members may be chance. We found too few measured constants of this sort to check it. As a rough guide, this is the check of our binding constants. Against 553 binding constants that were measured, or follow from measured constants, ωB97M-V's values with 12 outer waters were 2.5 powers of ten off on average (50% of their mean size), with a mean error of +1.8.", {"for": ["Ti"], "about": "The local approximation can err more for a metal's oxo ions than for other species. On seven such reactions it was within 0.04 eV of canonical CCSD(T) for four, and off by 1.0, 2.2 and 2.3 powers of ten for the rest, the last being for HMnO₄'s pKa with no outer waters, which it puts at −2.0 against the canonical −4.3 (about 50% off)."}], "members": [{"member": "Ti", "note": "[Ti(OH)₄(H₂O)₂] + C₅H₉NO₂ ⇌ [Ti(C₅H₈NO₂)(OH)₃(H₂O)] + 2 H₂O.", "ωB97M-V": 7.0, "PBE0-D3(BJ)": 7.3, "r²SCAN-D4": 5.3, "CCSD(T)": 7.9}, {"member": "Zr", "note": "[Zr(OH)₄(H₂O)₂] + C₅H₉NO₂ ⇌ [Zr(C₅H₈NO₂)(OH)₃(H₂O)] + 2 H₂O.", "ωB97M-V": 1.0, "PBE0-D3(BJ)": 1.1, "r²SCAN-D4": -0.9, "CCSD(T)": 1.4}, {"member": "Hf", "note": "[Hf(OH)₄(H₂O)₂] + C₅H₉NO₂ ⇌ [Hf(C₅H₉NO₂)(OH)₄(H₂O)] + H₂O.", "ωB97M-V": 2.0, "PBE0-D3(BJ)": 2.3, "r²SCAN-D4": 1.4}], "agreement": {"margin": 0.5, "all methods": {"on_each_member's_sign": {"agree": 2, "disagree": 1}, "on_each_pair's_order": {"agree": 3, "disagree": 0}}, "PBE0-D3(BJ) against ωB97M-V": {"on_each_member's_sign": {"agree": 3, "disagree": 0}, "on_each_pair's_order": {"agree": 3, "disagree": 0}, "mean_difference": 0.233, "mean_absolute_difference_as_percent_of_the_mean_size": 7.0, "mean_absolute_difference_in_changes_between_members_as_percent_of_their_mean_size": 3.3}, "r²SCAN-D4 against ωB97M-V": {"on_each_member's_sign": {"agree": 2, "disagree": 1}, "on_each_pair's_order": {"agree": 3, "disagree": 0}, "mean_difference": -1.4, "mean_absolute_difference_as_percent_of_the_mean_size": 42.0, "mean_absolute_difference_in_changes_between_members_as_percent_of_their_mean_size": 21.7}, "CCSD(T) against ωB97M-V": {"on_each_member's_sign": {"agree": 2, "disagree": 0}, "on_each_pair's_order": {"agree": 1, "disagree": 0}, "mean_difference": 0.65, "mean_absolute_difference_as_percent_of_the_mean_size": 16.3, "mean_absolute_difference_in_changes_between_members_as_percent_of_their_mean_size": 8.3}}}, {"quantity": "log₁₀ K of exchange, with no outer waters", "methods_and_checks": ["Single points in def2-TZVPD and SMD water, with any CCSD(T) in a local approximation (DLPNO) and near its basis limit, on B3LYP-D4's structures and vibrations of the lowest forms that a learned potential proposed, at 25 °C. Each species' form was chosen by ωB97M-V, allowing for outer waters, and so needn't be its lowest without them, or in another method. We found too few measured constants of this sort to check it. As a rough guide, this is the check of our binding constants. Against 553 binding constants that were measured, or follow from measured constants, ωB97M-V's values with no outer waters were 9.3 powers of ten off on average (185% of their mean size), with a mean error of +9.3.", {"for": ["Ti"], "about": "The local approximation can err more for a metal's oxo ions than for other species. On seven such reactions it was within 0.04 eV of canonical CCSD(T) for four, and off by 1.0, 2.2 and 2.3 powers of ten for the rest, the last being for HMnO₄'s pKa with no outer waters, which it puts at −2.0 against the canonical −4.3 (about 50% off)."}], "members": [{"member": "Ti", "note": "[Ti(OH)₄(H₂O)₂] + C₅H₉NO₂ ⇌ [Ti(C₅H₈NO₂)(OH)₃(H₂O)] + 2 H₂O.", "ωB97M-V": 7.2, "PBE0-D3(BJ)": 7.3, "r²SCAN-D4": 5.9, "LC-ωPBE-D3(BJ)": 8.2, "CCSD(T)": 8.1}, {"member": "Zr", "note": "[Zr(OH)₄(H₂O)₂] + C₅H₉NO₂ ⇌ [Zr(C₅H₈NO₂)(OH)₃(H₂O)] + 2 H₂O.", "ωB97M-V": 5.0, "PBE0-D3(BJ)": 5.1, "r²SCAN-D4": 3.7, "LC-ωPBE-D3(BJ)": 5.9, "CCSD(T)": 5.4}, {"member": "Hf", "note": "[Hf(OH)₄(H₂O)₂] + C₅H₉NO₂ ⇌ [Hf(C₅H₉NO₂)(OH)₄(H₂O)] + H₂O.", "ωB97M-V": 3.1, "PBE0-D3(BJ)": 3.1, "r²SCAN-D4": 3.1, "LC-ωPBE-D3(BJ)": 3.2}], "agreement": {"margin": 0.5, "all methods": {"on_each_member's_sign": {"agree": 3, "disagree": 0}, "on_each_pair's_order": {"agree": 3, "disagree": 0}}, "PBE0-D3(BJ) against ωB97M-V": {"on_each_member's_sign": {"agree": 3, "disagree": 0}, "on_each_pair's_order": {"agree": 3, "disagree": 0}, "mean_difference": 0.0667, "mean_absolute_difference_as_percent_of_the_mean_size": 1.3, "mean_absolute_difference_in_changes_between_members_as_percent_of_their_mean_size": 2.4}, "r²SCAN-D4 against ωB97M-V": {"on_each_member's_sign": {"agree": 3, "disagree": 0}, "on_each_pair's_order": {"agree": 3, "disagree": 0}, "mean_difference": -0.867, "mean_absolute_difference_as_percent_of_the_mean_size": 17.0, "mean_absolute_difference_in_changes_between_members_as_percent_of_their_mean_size": 31.7}, "LC-ωPBE-D3(BJ) against ωB97M-V": {"on_each_member's_sign": {"agree": 3, "disagree": 0}, "on_each_pair's_order": {"agree": 3, "disagree": 0}, "mean_difference": 0.667, "mean_absolute_difference_as_percent_of_the_mean_size": 13.1, "mean_absolute_difference_in_changes_between_members_as_percent_of_their_mean_size": 22.0}, "CCSD(T) against ωB97M-V": {"on_each_member's_sign": {"agree": 2, "disagree": 0}, "on_each_pair's_order": {"agree": 1, "disagree": 0}, "mean_difference": 0.65, "mean_absolute_difference_as_percent_of_the_mean_size": 10.7, "mean_absolute_difference_in_changes_between_members_as_percent_of_their_mean_size": 22.7}}}, {"quantity": "the product's shortest bond from the centre to that ligand, in Å", "methods_and_checks": ["B3LYP-D4 in C-PCM water, with no outer waters. Each species' form was chosen by ωB97M-V, allowing for outer waters, and so needn't be its lowest without them, or in another method."], "members": [{"member": "Ti", "note": "In [Ti(C₅H₈NO₂)(OH)₃(H₂O)].", "B3LYP-D4": 2.018}, {"member": "Zr", "note": "In [Zr(C₅H₈NO₂)(OH)₃(H₂O)].", "B3LYP-D4": 2.149}, {"member": "Hf", "note": "In [Hf(C₅H₉NO₂)(OH)₄(H₂O)].", "B3LYP-D4": 2.277}]}]}